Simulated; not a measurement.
{"formula": "Ti4CoIr3", "space_group": "I4/mmm", "property": "relaxed structure and formation energy", "method": {"name": "r²SCAN", "program": "dft", "known_error": "On magnetic metals in our tests, it missed measured formation enthalpies by 0.08 eV per atom and volumes by 2% on average. Its competing phases and elements may have used any of our builds. Put on one zero, their energies agreed within 0.13 meV per atom in nine of ten, but about one magnetic run in fifty ended in another state."}, "notes": ["The values with spin–orbit coupling rest on a further run, with no atom moved and the spins started along c. All the others leave it out.", "The hull is built from a list of measured and predicted phases of these elements, in the same method. Most of those were relaxed by a learned potential and then loosely by DFT, which in a few left the potential's cell as it was.", "In our tests the cohesive energies of 22 transition metals missed by 0.4 eV per atom on average, and a compound carries its elements' errors in proportion.", "The states at the Fermi level are averaged over about 0.1 eV.", "A label such as Ir1 counts that element's sites, in the structure's order.", "The formation energy is relative to ω-Ti (lower in r²SCAN than its usual form), ferromagnetic fcc Co (lower in r²SCAN than its usual form) and fcc Ir.", "Our list of phases has no other structure of this formula, so none was compared.", "r²SCAN puts the magnetic metals Cr, Fe and Co too low in energy beside many of their compounds, so one that has been made can seem unstable, most of all where that element is among its competing phases. In our tests, the formation energies of CoSb, Co₂P, Zr₂Co, HfCo₂, FeGe, FeSi and Cr₃Si lay about 0.1 to 0.2 eV per atom above measured ones, but those of Pt's alloys with Cr or Fe (CrPt₃, FePt, FePt₃ and Fe₃Pt) lay about as far below.", "r²SCAN can give a metal moments that are too large, or that the real one lacks, and can choose the wrong order."], "caution": "Some of these results are doubtful; see the notes after them.", "values": {"formation_energy_eV_per_atom": -0.819, "energy_above_hull_meV_per_atom": 27, "cohesive_energy_eV_per_atom": 6.42, "band_gap_eV": 0.0, "states_at_fermi_level_per_eV_per_atom": 0.71, "unenhanced_sommerfeld_coefficient_mJ_per_K2_per_mol_of_atoms": 1.67, "density_g_per_cm3": 11.73, "volume_Å3_per_atom": 14.63, "magnetic_order": "antiferromagnetic", "kind_of_order_is_decided_in_this_method": false, "net_moment_μB_per_formula_unit": 0.0, "formation_energy_with_spin_orbit_eV_per_atom": -0.817, "band_gap_with_spin_orbit_eV": 0.0, "states_at_fermi_level_with_spin_orbit_per_eV_per_atom": 0.67, "dimensions_of_bonding": 3, "is_polar": false, "nearest_neighbours_Å": {"Ti–Ir": 2.61, "Ti–Co": 2.65}, "neighbours": {"Ti": "6 Ir (2 at 2.61, 2 at 2.65 and 2 at 2.76 Å), 2 Co at 2.65 Å and 6 Ti (1 at 3.00, 4 at 3.09 and 1 at 3.12 Å)", "Co": "8 Ti at 2.65 Å and 6 Ir (2 at 2.93 and 4 at 3.09 Å)", "Ir1": "8 Ti at 2.65 Å and 4 Co at 3.09 Å", "Ir2": "8 Ti (4 at 2.61 and 4 at 2.76 Å), 1 Co at 2.93 Å and 5 Ir (4 at 3.10 and 1 at 3.19 Å)"}, "lowest_mixture_of_other_formulas": [{"formula": "TiIr", "space_group": "Cmmm", "share_of_atoms": 0.5, "formation_energy_eV_per_atom": -0.957, "structure_is_from": "OQMD"}, {"formula": "Ti2CoIr", "space_group": "Fm-3m", "share_of_atoms": 0.5, "formation_energy_eV_per_atom": -0.734, "structure_is_from": "the Materials Project"}], "energy_above_that_mixture_meV_per_atom": 27}, "structure": {"cell": {"a": 4.373, "c": 12.243}, "sites": [["Ti", "8g", 0, 0.5, 0.1226], ["Co", "2a", 0, 0, 0], ["Ir", "2b", 0, 0, 0.5], ["Ir", "4e", 0, 0, 0.2394]], "relaxed_in": "r²SCAN", "before_relaxation": {"source": "a calculated one from the Alexandria database", "space_group": "I4/mmm", "cell": {"a": 4.412, "c": 12.16}, "sites": [["Ti", "8g", 0, 0.5, 0.1225], ["Co", "2a", 0, 0, 0], ["Ir", "2b", 0, 0, 0.5], ["Ir", "4e", 0, 0, 0.2413]]}}, "notes_on_the_results": {"notes": ["DFT reaches this structure both by itself and after a learned potential has taken the relaxation's first steps. No distortion of lower symmetry was looked for, except any that an order of spins or orbitals brings, so the crystal may be unstable against one.", "The magnetic order is undecided, since the lowest states are too close to rank with confidence."]}, "run_times": {"relaxation_and_ground_state": ["The learned potential PET-OMat, first guess at the structure, which DFT may not use (8 atoms): 8 s on 4 vCPUs (AMD EPYC).", "r²SCAN single point, 8 runs: from 9 s (8 atoms, 72 k-points, spin-polarised) to 33 s (8 atoms, 800 k-points, spin-polarised) on 4 vCPUs (AMD EPYC), summing to 2.4 min.", "r²SCAN single point, 3 runs (16 atoms, spin-polarised): from 15 s (200 k-points, light settings) to 41 s (400 k-points) on 16 vCPUs (AMD EPYC), summing to 84 s.", "r²SCAN relaxation, 2 runs (8 atoms, 400 k-points, spin-polarised): 10 s (2 steps) and 28 s (12 steps) on 16 vCPUs (AMD EPYC).", "r²SCAN relaxation (8 atoms, 147 k-points, spin-polarised, 4 steps): 16 s on 4 vCPUs (AMD EPYC).", "r²SCAN single point with band energies (16 atoms, 400 k-points, bands at 285 k-points, spin-polarised): 75 s on 16 vCPUs (AMD EPYC).", "r²SCAN single point with density of states (16 atoms, 100 k-points, 800-point k-mesh for the density of states, spin-polarised): 36 s on 16 vCPUs (AMD EPYC).", "r²SCAN+SOC single point with density of states (16 atoms, 100 k-points, 800-point k-mesh for the density of states): 2.1 min on 16 vCPUs (AMD EPYC).", "Together these used 1.8 vCPU-hours."]}}